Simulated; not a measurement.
{"formula": "LaCuZnP2", "space_group": "P3m1", "property": "Seebeck coefficient against doping and temperature", "of": {"carriers": "holes"}, "method": {"name": "Boltzmann equation at a constant relaxation time, on HSE06's bands with spin–orbit coupling, as our own script fitted them to its levels and r²SCAN's", "program": "Our DFT code and BoltzTraP2 26.3.1", "known_error": "In our tests on 16 doped crystals with gaps under 1 eV in r²SCAN, it missed 66 measured coefficients by 20 μV/K in the median, and nine in ten by under 70."}, "notes": ["BoltzTraP2 interpolated the bands from 412 k-points that symmetry leaves distinct, and misses further points near the edges by about 1 meV.", "Each mass is that of one parabolic band with as many holes and the same conductivity or Seebeck coefficient. Those are of the holes alone, and count the undoped crystal's own among them.", "The values without an axis are for grains of all orientations side by side.", "While one sign of carrier conducts, the coefficient depends on how the relaxation time changes with energy, and not on its length. The second set of values has scattering in proportion to the density of states, which in doped crystals missed measurements by more, nearly always falling short, and sometimes had the wrong sign.", "Doping only moves the Fermi level in the static crystal's bands, which is crude at 10²¹ per cm³. Phonon drag and polarons are left out, and whether the crystal can be so doped or so heated isn't calculated."], "caution": "Some of these results are doubtful; see the notes after them.", "structure": {"cell": {"a": 4.055, "c": 6.789}, "sites": [["La", "1a", 0, 0, 0], ["Cu", "1b", "1/3", "2/3", 0.349], ["Zn", "1c", "2/3", "1/3", 0.6084], ["P", "1b", "1/3", "2/3", 0.7153], ["P", "1c", "2/3", "1/3", 0.2556]], "relaxed_in": "r²SCAN", "starting_structure": "a calculated one from the Alexandria database"}, "values": {"net_doping_per_cm3": [1e+18, 1e+19, 1e+20, 1e+21], "seebeck_coefficient_microvolt_per_K": {"300 K": [429, 238, 100, 39], "600 K": [342, 349, 180, 74], "900 K": [14, 268, 240, 104]}, "seebeck_coefficient_with_scattering_by_density_of_states_microvolt_per_K": {"300 K": [353, 170, 46, 19], "600 K": [333, 265, 105, 34], "900 K": [60, 226, 154, 48]}, "seebeck_coefficient_by_axis_microvolt_per_K": {"a": {"300 K": [426, 235, 95, 39], "600 K": [373, 343, 175, 74], "900 K": [53, 284, 236, 105]}, "c": {"300 K": [442, 252, 113, 39], "600 K": [256, 365, 195, 72], "900 K": [-65, 229, 250, 101]}}, "conductivity_over_relaxation_time_1e18_per_ohm_m_s": {"300 K": [0.08, 0.78, 6.6, 58], "600 K": [0.096, 0.69, 6.4, 57], "900 K": [0.62, 0.87, 6.1, 56]}, "conductivity_over_relaxation_time_by_axis_1e18_per_ohm_m_s": {"a": {"300 K": [0.094, 0.92, 7.4, 60], "600 K": [0.11, 0.77, 7.0, 60], "900 K": [0.63, 0.93, 6.7, 59]}, "c": {"300 K": [0.051, 0.51, 5.0, 52], "600 K": [0.079, 0.51, 5.1, 51], "900 K": [0.61, 0.75, 5.1, 49]}}, "undoped_seebeck_coefficient_microvolt_per_K": {"300 K": -71, "600 K": -52, "900 K": -30}, "undoped_seebeck_coefficient_with_scattering_by_density_of_states_microvolt_per_K": {"300 K": 230, "600 K": 64, "900 K": 26}, "undoped_seebeck_coefficient_by_axis_microvolt_per_K": {"a": {"300 K": 93, "600 K": 22, "900 K": 9}, "c": {"300 K": -406, "600 K": -198, "900 K": -107}}, "undoped_conductivity_over_relaxation_time_1e18_per_ohm_m_s": {"300 K": 0.00022, "600 K": 0.07, "900 K": 0.62}, "undoped_conductivity_over_relaxation_time_by_axis_1e18_per_ohm_m_s": {"a": {"300 K": 0.00023, "600 K": 0.069, "900 K": 0.62}, "c": {"300 K": 0.00022, "600 K": 0.07, "900 K": 0.62}}, "undoped_carriers_of_each_sign_per_cm3": {"300 K": 1300000000000000.0, "600 K": 4.7e+17, "900 K": 4.6e+18}, "fermi_level_below_the_valence_band_top_eV": {"300 K": [-0.06, 0.01, 0.11, 0.38], "600 K": [-0.18, -0.06, 0.09, 0.37], "900 K": [-0.21, -0.15, 0.04, 0.35]}, "conductivity_mass_in_electron_masses": {"300 K": [0.35, 0.36, 0.43, 0.49], "600 K": [0.41, 0.41, 0.44, 0.5], "900 K": [0.44, 0.45, 0.46, 0.51]}, "seebeck_mass_in_electron_masses": {"300 K": [0.61, 0.62, 0.77, 1.3], "600 K": [0.76, 0.77, 0.87, 1.3], "900 K": [0.91, 0.92, 0.98, 1.3]}, "highest_power_factor_over_relaxation_time_1e10_W_per_m_K2_s": {"300 K": 8.9, "600 K": 31, "900 K": 60}, "doping_at_that_power_factor_per_cm3": {"300 K": 9e+20, "600 K": 9e+20, "900 K": 1e+21}, "seebeck_coefficient_at_that_power_factor_microvolt_per_K": {"300 K": 42, "600 K": 78, "900 K": 106}, "with_a_coefficient_of_at_least_100_microvolt_per_K": {"highest_power_factor_over_relaxation_time_1e10_W_per_m_K2_s": {"300 K": 6.5, "600 K": 29}, "doping_at_that_power_factor_per_cm3": {"300 K": 1e+20, "600 K": 5e+20}, "seebeck_coefficient_at_that_power_factor_microvolt_per_K": {"300 K": 101, "600 K": 101}}, "gap_of_these_bands_eV": 0.48}, "ground_state": {"method": "r²SCAN", "program": "our DFT code", "energy_above_hull_meV_per_atom": 0, "magnetic_order": "none"}, "repeats": [{"of": "Boltzmann transport at a constant relaxation time", "report": ["VASP repeated HSE06, without spin–orbit coupling and on a coarser k-mesh, at 41 of the fit's k-points, chiefly those near the carriers' band edges. Its levels near the edges there differ from our DFT code's by up to 10 meV, and the fit was made again with those differences added. What the finer mesh and the coupling do to the bands is still our DFT code's, and is unchecked. The interpolation, the sums and what is assumed of the scattering are the same for both codes.", "The bands then have a gap of 0.49 eV.", "At the same dopings, the Seebeck coefficients in μV/K are 431, 240, 100 and 40 at 300 K; 362, 350, 181 and 74 at 600 K; 16, 278, 240 and 104 at 900 K.", "Undoped, the coefficient is −70 at 300 K; −54 at 600 K; −31 at 900 K.", "The doped conductivities over the relaxation time, in 10¹⁸/(Ω m s), are 0.079, 0.77, 6.6 and 57 at 300 K; 0.092, 0.68, 6.3 and 56 at 600 K; 0.58, 0.84, 6.1 and 55 at 900 K."], "run_times": {"this_calculation": ["Our DFT code, HSE06 single point with band energies, 7 runs (5 atoms, 36 k-points): from 7 s to 11 s (both of those: bands at 6 k-points) on 16 vCPUs (AMD EPYC), summing to 65 s.", "BoltzTraP2, band interpolation and Boltzmann transport (5 atoms, 8 bands, 412 irreducible k-points): 24 s on 4 vCPUs (Intel Xeon).", "BoltzTraP2, band interpolation and search for valleys (5 atoms, 8 bands, 412 irreducible k-points): 27 s on 4 vCPUs (Intel Xeon)."]}}], "notes_on_the_results": {"notes": ["The bands are r²SCAN's, corrected by a fit to HSE06's own levels at 60 k-points. Near the edges the fit misses a point that is left out of it by about 7 meV, on average.", "The bands have a gap of 0.48 eV, against a gap of 0.25 eV in r²SCAN with spin–orbit coupling. HSE06 places f bands only roughly, so these results would be unreliable if the narrow f bands of La lay near a band edge, which this calculation doesn't tell.", "Within 0.3 eV of their top, the valence bands have maxima at Γ (one valley), at Γ (one valley, 0.02 eV lower) and at Γ (one valley, 0.28 eV lower).", "The undoped crystal's own electrons and holes change the coefficient by 10 μV/K or more up to 10¹⁸ per cm³ at 600 K and up to 10¹⁹ at 900 K, and the second set's often at heavier doping and lower temperature too. Those values hang on the gap, and on giving electrons and holes the same relaxation time.", "The undoped values hang on the gap, and the coefficient above all on the assumption that electrons and holes have the same relaxation time. At 300, 600 and 900 K the two sets disagree even in its sign, so the bands alone don't settle it. At 300 K they hold only for a perfect crystal, since a real one's defects can outnumber so few carriers.", "The highest power factor is sought among the dopings of 10¹⁷ to 10²¹ per cm³ that give the coefficient the carriers' own sign, and leave the Fermi level within 0.5 eV of the gap. At 300 and 600 K its coefficient is under 100 μV/K in size, so the carriers' own conduction of heat would leave a poor thermoelectric.", "The remaining notes are on the crystal's structure and ground state.", "In r²SCAN, a gap as narrow as this crystal's is often half the real one, or less."]}, "run_times": {"this_property": ["Our DFT code, r²SCAN+SOC single point with band energies, 3 runs (5 atoms, 240 k-points): from 11 s (bands at 54 k-points) to 20 s (bands at 199 k-points) on 16 vCPUs (AMD EPYC), summing to 49 s.", "Our DFT code, r²SCAN+SOC single point with band energies, 4 runs (5 atoms, 240 k-points): from 20 s (bands at 12 k-points) to 52 s (bands at 23 k-points) on 4 vCPUs, summing to 2.2 min.", "Our DFT code, HSE06+SOC single point with band energies, 2 runs (5 atoms, 75 k-points, light settings): 84 s (bands at 20 k-points) and 86 s (bands at 28 k-points) on 16 vCPUs (AMD EPYC).", "BoltzTraP2, band interpolation and Boltzmann transport (5 atoms, 8 bands, 412 irreducible k-points): 21 s on 4 vCPUs (Intel Xeon).", "BoltzTraP2, band interpolation and search for valleys (5 atoms, 8 bands, 412 irreducible k-points): 27 s on 4 vCPUs (Intel Xeon)."]}}